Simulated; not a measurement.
{"formula": "Pd6Au2Si", "space_group": "Amm2", "property": "Bader charges", "method": {"name": "r²SCAN, with Bader's analysis of the density", "program": "our DFT code", "known_error": "In our tests on over 100 crystals, our DFT code's and VASP's mean charges of an element differed by 0.01 e in the median, and by about 0.3 e at most, in perchlorates, where our DFT code's match a calculation with all the electrons."}, "notes": ["Sites are numbered by element in the order of the structure's list, and are given only where an element's atoms differ by 0.05 e or more.", "A Bader charge is not an oxidation state: in a salt it's usually smaller, and in an alloy it also counts how the atoms share the space.", "Our own script averages the atoms' charges, and gives any maximum of the density on a bond between two like atoms of a non-metal or metalloid to those atoms.", "Electrons between the atoms, as in an electride, count as an atom's unless the density has a maximum there.", "The values leave out spin–orbit coupling."], "structure": {"cell": {"a": 2.87, "b": 12.833, "c": 7.549}, "sites": [["Pd", "2a", 0, 0, 0], ["Pd", "2b", 0.5, 0, 0.3325], ["Pd", "4d", 0, 0.1177, 0.582], ["Pd", "4e", 0.5, 0.1751, 0.8943], ["Au", "4d", 0, 0.1755, 0.2154], ["Si", "2b", 0.5, 0, 0.7434]], "relaxed_in": "r²SCAN", "starting_structure": "a calculated one from the Alexandria database"}, "values": {"mean_charges_e": {"Pd": -0.14, "Au": -0.18, "Si": 1.22}, "charges_of_unlike_sites_e": {"Pd1": -0.26, "Pd2": -0.01, "Pd3": -0.26, "Pd4": -0.04}, "mean_basin_volumes_Å3": {"Pd": 15.7, "Au": 18.1, "Si": 8.6}}, "ground_state": {"method": "r²SCAN", "program": "our DFT code", "energy_above_hull_meV_per_atom": 42, "magnetic_order": "none"}, "run_times": {"this_property": ["Our DFT code, r²SCAN single point with Bader charges (9 atoms, 660 k-points): 75 s on 4 vCPUs (AMD EPYC)."]}}